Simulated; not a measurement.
{"formula": "NbW8", "space_group": "I4/mmm", "property": "relaxed structure and formation energy", "method": {"name": "r²SCAN", "program": "dft", "known_error": "On alloys and other crystals with few anions or none in our tests, it missed measured formation enthalpies by 0.05 eV per atom and volumes by 1.5% on average. Its competing phases and elements may have used one too. Put on one zero, their energies agreed within 0.13 meV per atom in nine of ten, but about one magnetic run in fifty ended in another state."}, "notes": ["A learned potential took the relaxation's first steps, and DFT finished it. No distortion of lower symmetry was looked for, except any that an order of spins or orbitals brings, so the crystal may be unstable against one.", "The values with spin–orbit coupling rest on a further run, with no atom moved. All the others leave it out.", "The hull is built from a list of measured and predicted phases of these elements, in the same method. Most of those were relaxed by a learned potential and then loosely by DFT, which in a few left the potential's cell as it was.", "In our tests the cohesive energies of 22 transition metals missed by 0.4 eV per atom on average, and a compound carries its elements' errors in proportion.", "The states at the Fermi level are averaged over about 0.1 eV.", "A label such as W1 counts that element's sites, in the structure's order.", "The formation energy is relative to bcc Nb and bcc W.", "Our list of phases has no other structure of this formula, so none was compared."], "values": {"formation_energy_eV_per_atom": -0.029, "energy_above_hull_meV_per_atom": 4, "cohesive_energy_eV_per_atom": 7.83, "band_gap_eV": 0.0, "states_at_fermi_level_per_eV_per_atom": 0.35, "unenhanced_sommerfeld_coefficient_mJ_per_K2_per_mol_of_atoms": 0.82, "density_g_per_cm3": 17.91, "volume_Å3_per_atom": 16.11, "magnetic_order": "none", "formation_energy_with_spin_orbit_eV_per_atom": -0.025, "band_gap_with_spin_orbit_eV": 0.0, "states_at_fermi_level_with_spin_orbit_per_eV_per_atom": 0.35, "dimensions_of_bonding": 3, "is_polar": false, "nearest_neighbours_Å": {"W–W": 2.71, "Nb–W": 2.78}, "neighbours": {"Nb": "12 W (8 at 2.78 and 4 at 3.19 Å) and 2 Nb at 3.18 Å", "W1": "12 W (6 at 2.71 to 2.76 and 6 at 3.16 to 3.22 Å) and 2 Nb at 2.78 Å", "W2": "13 W (8 at 2.75 to 2.76 and 5 at 3.16 to 3.18 Å) and 1 Nb at 3.19 Å"}, "lowest_mixture_of_other_formulas": [{"formula": "NbW5", "space_group": "Cmmm", "share_of_atoms": 0.667, "formation_energy_eV_per_atom": -0.05, "structure_is_from": "Alexandria"}, {"formula": "W", "share_of_atoms": 0.333}], "energy_above_that_mixture_meV_per_atom": 4}, "structure": {"cell": {"a": 9.547, "c": 3.181}, "sites": [["Nb", "2a", 0, 0, 0], ["W", "8h", 0.3314, 0.3314, 0], ["W", "8i", 0.3342, 0, 0]], "relaxed_in": "r²SCAN", "before_relaxation": {"source": "a calculated one from the Open Quantum Materials Database", "space_group": "I4/mmm", "cell": {"a": 9.593, "c": 3.193}, "sites": [["Nb", "2a", 0, 0, 0], ["W", "8h", 0.3316, 0.3316, 0], ["W", "8i", 0.3341, 0, 0]]}}, "notes_on_the_results": {"notes": ["The relaxed crystal is itself among the listed phases, one from OQMD.", "No lower state came from starting with parallel spins."]}, "run_times": {"relaxation_and_ground_state": ["The learned potential PET-MAD, first guess at the structure, which DFT may not use (9 atoms): 10 s on 4 vCPUs (AMD EPYC).", "r²SCAN single point, 5 runs (9 atoms): from 6 s (375 k-points, light settings) to 14 s (648 k-points) on 4 vCPUs (AMD EPYC), summing to 50 s.", "r²SCAN relaxation (9 atoms, 375 k-points, 5 steps): 6 s on 16 vCPUs (AMD EPYC).", "r²SCAN single point with band energies (9 atoms, 375 k-points, bands at 159 k-points): 9 s on 16 vCPUs (AMD EPYC).", "r²SCAN single point with density of states (9 atoms, 135 k-points, 1,080-point k-mesh for the density of states): 10 s on 4 vCPUs (AMD EPYC).", "r²SCAN+SOC single point with density of states (9 atoms, 135 k-points, 1,080-point k-mesh for the density of states): 16 s on 16 vCPUs (AMD EPYC).", "Together these used 13 vCPU-minutes."]}}